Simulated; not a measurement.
{"formula": "Ag3Mg4Mo6O24", "space_group": "P-1", "property": "relaxed structure and formation energy", "method": {"name": "r²SCAN", "program": "dft", "known_error": "On oxides and halides in our tests, it missed measured formation enthalpies by 0.07 eV per atom and volumes by 1% on average. Its competing phases and elements may have used any of our builds. Put on one zero, their energies agreed within 0.13 meV per atom in nine of ten, but about one magnetic run in fifty ended in another state."}, "notes": ["A learned potential took the relaxation's first steps, and DFT finished it. No distortion of lower symmetry was looked for, except any that an order of spins or orbitals brings, so the crystal may be unstable against one.", "The hull is built from a list of measured and predicted phases of these elements, in the same method. Most of those were relaxed by a learned potential and then loosely by DFT, which in a few left the potential's cell as it was.", "In our tests the cohesive energies of 22 transition metals missed by 0.4 eV per atom on average, and a compound carries its elements' errors in proportion.", "The states at the Fermi level are averaged over about 0.1 eV.", "A label such as Ag1 counts that element's sites, in the structure's order.", "The formation energy is relative to fcc Ag, hcp Mg, bcc Mo and O₂ molecules.", "Our list of phases has no other structure of this formula, so none was compared.", "Without a U, r²SCAN can turn an insulating oxide or halide with moments into a metal.", "r²SCAN can give a metal moments that are too large, or that the real one lacks, and can choose the wrong order."], "caution": "Some of these results are doubtful; see the notes after them.", "structure": {"cell": {"a": 6.957, "b": 8.594, "c": 10.32, "alpha": 108.55, "beta": 104.57, "gamma": 102.98}, "sites": [["Ag", "1a", 0, 0, 0], ["Ag", "2i", 0.332, 0.8488, 0.359], ["Mg", "2i", 0.0311, 0.6922, 0.5164], ["Mg", "2i", 0.3747, 0.4651, 0.1039], ["Mo", "2i", 0.1158, 0.5964, 0.8365], ["Mo", "2i", 0.2101, 0.1622, 0.7606], ["Mo", "2i", 0.4098, 0.2492, 0.3653], ["O", "2i", 0.0225, 0.227, 0.6549], ["O", "2i", 0.0804, 0.5583, 0.6497], ["O", "2i", 0.119, 0.513, 0.1501], ["O", "2i", 0.1537, 0.9391, 0.6729], ["O", "2i", 0.1653, 0.8167, 0.927], ["O", "2i", 0.2049, 0.2122, 0.9407], ["O", "2i", 0.2578, 0.3235, 0.4665], ["O", "2i", 0.2745, 0.0247, 0.2543], ["O", "2i", 0.3301, 0.5331, 0.9214], ["O", "2i", 0.3367, 0.7203, 0.5108], ["O", "2i", 0.4321, 0.3576, 0.2496], ["O", "2i", 0.4634, 0.2685, 0.7652]], "relaxed_in": "r²SCAN", "before_relaxation": {"source": "a guess, made by putting other elements into another crystal's structure, and relaxing or resizing it with learned potentials", "space_group": "P-1", "cell": {"a": 6.979, "b": 8.678, "c": 10.329, "alpha": 107.5, "beta": 105.13, "gamma": 103.35}, "sites": [["Ag", "1a", 0, 0, 0], ["Ag", "2i", 0.3245, 0.8262, 0.3328], ["Mg", "2i", 0.0365, 0.6954, 0.5185], ["Mg", "2i", 0.374, 0.4602, 0.1008], ["Mo", "2i", 0.1157, 0.5969, 0.8364], ["Mo", "2i", 0.2072, 0.1628, 0.7594], ["Mo", "2i", 0.4046, 0.2487, 0.3659], ["O", "2i", 0.019, 0.2278, 0.6549], ["O", "2i", 0.0767, 0.5562, 0.6489], ["O", "2i", 0.1181, 0.5092, 0.146], ["O", "2i", 0.1558, 0.9433, 0.6724], ["O", "2i", 0.1679, 0.8129, 0.9236], ["O", "2i", 0.2036, 0.2129, 0.9385], ["O", "2i", 0.2567, 0.322, 0.4694], ["O", "2i", 0.2656, 0.0303, 0.255], ["O", "2i", 0.332, 0.537, 0.923], ["O", "2i", 0.3419, 0.7285, 0.5166], ["O", "2i", 0.4284, 0.3593, 0.2509], ["O", "2i", 0.4603, 0.2769, 0.7699]]}}, "values": {"formation_energy_eV_per_atom": -2.102, "energy_above_hull_meV_per_atom": 1, "cohesive_energy_eV_per_atom": 5.27, "band_gap_eV": 0.0, "states_at_fermi_level_per_eV_per_atom": 0.23, "unenhanced_sommerfeld_coefficient_mJ_per_K2_per_mol_of_atoms": 0.54, "density_g_per_cm3": 4.29, "volume_Å3_per_atom": 14.43, "magnetic_order": "ferromagnetic", "kind_of_order_is_decided_in_this_method": false, "net_moment_μB_per_formula_unit": 1.0, "dimensions_of_bonding": 3, "is_polar": false, "nearest_neighbours_Å": {"Mo–O": 1.73, "Mg–O": 2.01, "Ag–O": 2.17}, "neighbours": {"Ag1": "6 O (2 at 2.21, 2 at 2.39 and 2 at 2.74 Å) [AgO₆ octahedron, uneven bonds, angles 76 to 104°]", "Ag2": "5 O (4 at 2.17 to 2.36 and 1 at 2.77 Å) and 1 Ag at 3.12 Å", "Mg1 and Mg2": "6 O at 2.01 to 2.13 Å [MgO₆ octahedron, angles 82 to 102°]", "Mo1, Mo2 and Mo3": "4 O at 1.73 to 1.82 Å [MoO₄ tetrahedron, angles 107 to 113°]", "O1, O6, O10 and O12": "1 Mo at 1.77 to 1.80 Å, 1 Mg at 2.08 to 2.12 Å and 1 Ag at 2.18 to 2.39 Å", "O2 and O9": "1 Mo at 1.79 to 1.82 Å and 2 Mg at 2.07 to 2.13 Å", "O3": "1 Mo at 1.75 Å, 1 Mg at 2.05 Å and 1 Ag at 2.77 Å", "O4, O7 and O11": "1 Mo at 1.74 to 1.75 Å and 1 Mg at 2.01 to 2.04 Å", "O5": "1 Mo at 1.73 Å and 1 Ag at 2.21 Å (Mo–O–Ag 140°)", "O8": "1 Mo at 1.78 Å and 2 Ag at 2.17 and 2.74 Å"}, "shortest_distances_of_other_pairs_Å": {"Mg–Mg": 3.13, "Ag–Mg": 3.27, "Ag–Mo": 3.34, "Mg–Mo": 3.37, "Mo–Mo": 3.8}, "lowest_mixture_of_other_formulas": [{"formula": "MgMoO4", "space_group": "C2/m", "share_of_atoms": 0.649, "formation_energy_eV_per_atom": -2.492, "structure_is_from": "the Materials Project"}, {"formula": "Ag2MoO4", "space_group": "Fd-3m", "share_of_atoms": 0.189, "formation_energy_eV_per_atom": -1.314, "structure_is_from": "the Materials Project"}, {"formula": "Ag2Mo2O7", "space_group": "P2_1/c", "share_of_atoms": 0.149, "formation_energy_eV_per_atom": -1.599, "structure_is_from": "the Materials Project"}, {"formula": "O2", "space_group": "C2/m", "share_of_atoms": 0.013, "formation_energy_eV_per_atom": -0.028, "structure_is_from": "the Materials Project"}], "energy_above_that_mixture_meV_per_atom": 1}, "notes_on_the_results": {"notes": ["Through its 6 O, Ag1 shares corners with 2 Ag (Ag–O–Ag 136°), 2 Mg and 6 Mo. Through its 5 O, Ag2 shares edges with 2 Mg, and corners with 1 Ag (Ag–O–Ag 136°) and 5 Mo. Through its 6 O, Mg1 shares edges with 1 Ag and 1 Mg, and corners with 6 Mo. Through its 6 O, Mg2 shares edges with 1 Ag and 1 Mg, and corners with 1 Ag and 6 Mo. Through its 4 O, Mo1 shares corners with 2 Ag and 5 Mg. Through its 4 O, Mo2 shares corners with 3 Ag and 4 Mg. Through its 4 O, Mo3 shares corners with 3 Ag and 3 Mg.", "The relaxed crystal is itself among the listed phases, one built by analogy with a form of Na₃Mg₄Mo₆O₂₄.", "The magnetic order is undecided, since the lowest states are too close to rank with confidence.", "Any gap is under 0.05 eV. Its Fermi level lies about 0.6 eV above a gap of about 0.4 eV, with 5 electrons between them for every 37 atoms, and about 0.1 eV below a gap of about 2.8 eV, with 1 hole between them for every 37 atoms. A functional without exact exchange, or a high symmetry, can spread out a carrier that the real crystal traps."]}, "run_times": {"relaxation_and_ground_state": ["The learned potential PET-MAD, first guess at the structure, which DFT may not use (37 atoms): 15 s on 4 vCPUs (AMD EPYC).", "r²SCAN single point, 23 runs: from 13 s (37 atoms, 24 k-points, spin-polarised) to 6.2 min (74 atoms, 128 k-points, spin-polarised) on 16 vCPUs (AMD EPYC), summing to 26 min.", "r²SCAN relaxation (37 atoms, 80 k-points, spin-polarised, 8 steps): 2.0 min on 16 vCPUs (AMD EPYC).", "r²SCAN single point with band energies, 2 runs (37 atoms, 256 k-points, spin-polarised): 3.1 min (bands at 77 k-points) and 4.2 min (bands at 244 k-points) on 16 vCPUs (AMD EPYC).", "Together these used 9.5 vCPU-hours."]}}